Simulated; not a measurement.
{"property": "adsorption energy", "adsorbate": "MeOH", "adsorbate_name": "methanol", "adsorbate_formula": "CH4O", "surface": "bare Ru(10-10)", "series": ["Adsorption of water and the alcohols, ROH, on bare Ru(10-10), changing the group R"], "definition": "The energy of the slab with one adsorbate, less those of the relaxed clean slab and the free adsorbate, so that a negative one means binding. It has no zero-point, thermal or spin–orbit term.", "method": "Plane-wave PAW DFT, with a dipole correction and Gaussian smearing of 0.2 eV, extrapolated to none. r²SCAN+rVV10 relaxed the slabs at a cutoff of 570 eV with a Γ-centred 3×3 mesh. rev-vdW-DF2, vdW-DF2 and RPBE each relaxed the lowest structure and its references again, with no search of its own (so a looser form may be lower in it) and with the slab scaled to its own lattice, at 510 eV (570 for vdW-DF2). The free adsorbate is in a box, at Γ with 0.01 eV of smearing. The DFT code's cutoffs are the middle of a smooth edge, and its single points have its search for lower electronic states. The slab's runs have no spin, though r²SCAN+rVV10 would lower the clean one's free energy at this smearing by 0.22 eV by making it magnetic, which is probably an artefact.", "slab": "The slab was cut from the bulk crystal, with 8 atomic layers. The lowest 4 are held at the bulk's places. Its cell has 64 Ru, and one adsorbate on one side, which is 1.09 per nm².", "search": "The learned potential PET-MAD with D3 and another learned potential proposed poses from 208 starts and 48 further moves. DFT took a few steps in 10 trials, and went on to relax 5. The search was for the whole molecule, and didn't look for its reactions, whose products may lie much lower. Starts were put in contact, so a barrier may lie between the gas and a structure here.", "known_errors": "Against 16 measured energies of NH₃ and small organic molecules on Cu, Ag, Au and Pt, r²SCAN+rVV10 failed our check. It missed them by 0.22 eV on average (31% of their mean), always binding too strongly, and changes between like cases by 0.22 eV (42%). The other methods' errors in the energies were 11% in rev-vdW-DF2, 34% in vdW-DF2 and 55% in RPBE (4 cases). Against the RPA on its own structures, on Cu, Ru, Mo and TiN, r²SCAN+rVV10 bound molecules more strongly by 0.42 eV on average (44%, in 38 cases), and atoms and radicals by 0.45 eV (12%, in 17). rev-vdW-DF2 did so by 21% and 13%. In 70 random cases, two searches that were at least as thorough as this one differed by over 0.05 eV in five (by up to 1.2 eV, or about 50%), and in a sixth only one of them found a minimum with the molecule whole. So a lower structure is missed in a few per cent or more. In 25 cases, 1.3 to 2 times the area moved the energy by 0.02 eV on average (1%), and 0.19 at most. On ten metallic faces two more held layers moved CO's and O's energies by 0.06 eV on average (2%), and by 0.13 at most.", "adsorption_energy_eV": {"r²SCAN+rVV10": -1.07, "rev-vdW-DF2": -0.9, "vdW-DF2": -0.7, "RPBE": -0.35}, "agreement": "The 4 functionals agree on the sign. They span 0.72 eV, or 67% of r²SCAN+rVV10's value.", "log10_of_the_desorption_rate_per_s": {"about": "Only an estimate, which takes the binding energy for the barrier. Its prefactor of 1e15 per second is assumed, and could be off by two or three powers of ten. Each 0.1 eV of error in the energy is about another, and r²SCAN+rVV10 mostly binds too strongly, so the true rate is probably higher, and may lie outside the range. A reaction may come first.", "150 °C": {"r²SCAN+rVV10": 2, "range_over_the_functionals": [2, 11]}, "300 °C": {"r²SCAN+rVV10": 6, "range_over_the_functionals": [6, 12]}}, "in_r²SCAN+rVV10": {"geometry": {"about": "A bond here is a distance within 0.4 Å of the sum of two covalent radii, or 0.3 Å with H.", "binding": "Its O is bonded to 1 Ru of the surface.", "bonds_to_the_surface": {"adsorbate O (which had bonds to 1 C and 1 H) to surface Ru": {"ang": [2.21], "bond_index_ICOBI": [0.23]}}, "height_of_its_lowest_O_over_the_outermost_Ru_ang": 2.19, "its_most_changed_bonds_free_and_adsorbed_ang": {"C–O": [[1.42, 1.441]], "O–H": [[0.96, 0.971]], "C–H": [[1.095, 1.101], [1.095, 1.092], [1.088, 1.087]]}, "angles_free_and_adsorbed_deg": {"at its bonded O": [[108.1], [109.3]]}, "largest_move_in_the_slab_but_for_H_ang": {"Ru": 0.03}, "shortest_distance_to_its_periodic_images_ang": 7.36}, "parts_of_the_energy_eV": {"straining_the_slab": 0.02, "straining_the_adsorbate": 0.02, "joining_the_two_in_those_shapes": -1.11}, "rVV10's_term_within_the_whole_eV": -0.25, "bader_charges_e": {"net_on_the_adsorbate's_atoms": 0.04, "at_its_closest_bonds_before_and_after": {"adsorbate O (which had bonds to 1 C and 1 H)": [-1.11, -1.13], "surface Ru": [-0.06, 0.12]}}, "dipole_of_the_free_adsorbate_debye": 1.6, "work_function_clean_and_covered_eV": [4.83, 4.04], "d_band_centre_of_the_clean_site_from_the_fermi_level_eV": {"Ru": -1.62}, "vibrations": {"about": "Harmonic and unscaled. The slab is fixed but for atoms bonded to the adsorbate (unless 6.5 or more times as heavy as their partner), so some modes are partly the slab's. The zero-point change is with all of it fixed. The adsorbed list has only modes with over 12% of their kinetic energy on the adsorbate. Modes against the surface are rough, and those under 100 cm⁻¹ aren't listed.", "free_per_cm": [3829, 3113, 3035, 2982, 1507, 1494, 1472, 1373, 1172, 1082, 1041, 301], "adsorbed_per_cm": [3628, 3146, 3063, 2915, 1484, 1464, 1443, 1343, 1153, 1076, 987, 563, 313, 205, 192, 141], "change_of_zero_point_energy_on_adsorption_eV": 0.04}, "other_relaxed_structures": [{"binding": "Its O is bonded to 2 Ru of the surface.", "closest_bonds": ["adsorbate O (which had bonds to 1 C and 1 H) to surface Ru, 2.37 Å", "adsorbate O (which had bonds to 1 C and 1 H) to surface Ru, 2.40 Å"], "energy_from_the_same_zero_eV": -0.97}, {"binding": "Its H is near enough to the surface's Ru for a long or partial bond.", "closest_bonds": ["adsorbate H (which had bonds to 1 C) to surface Ru, 2.10 Å"], "energy_from_the_same_zero_eV": -0.59}], "structure": {"about": "In Å, from the slab's nearest atom, with z along the outward normal.", "cell_ang": [[10.788, 0.0, 0.0], [-5.394, 8.504, 0.0], [0.0, 0.0, 25.0]], "adsorbate": ["C 1.26 -0.16 2.87", "O 0.05 -0.48 2.16", "H 1.18 -0.52 3.90", "H 2.13 -0.62 2.38", "H 1.35 0.92 2.85", "H -0.05 -1.45 2.11"], "nearest_atoms_of_the_slab": ["Ru 0.00 0.00 0.00", "Ru 2.71 0.00 -0.04", "Ru -1.36 -2.14 -0.71", "Ru 1.35 -2.14 -0.71", "Ru 0.00 -4.25 -0.03", "Ru -2.72 0.00 -0.04", "Ru 1.35 2.12 -0.71", "Ru 4.05 -2.14 -0.70", "Ru 5.39 -0.01 -0.04", "Ru -1.35 2.11 -0.71"]}}, "as_the_other_functionals_relaxed_it": {"rev-vdW-DF2": {"lattice_longer_by_percent": 0.5, "bond_from_its_O_to_Ru_ang": 2.22}, "vdW-DF2": {"lattice_longer_by_percent": 3.6, "bond_from_its_O_to_Ru_ang": 2.33}, "RPBE": {"lattice_longer_by_percent": 1.4, "bond_from_its_O_to_Ru_ang": 2.33}}, "orbital_levels_from_the_vacuum_eV": {"about": "An empty level within 1.2 eV of the vacuum is left out.", "r²SCAN+rVV10": {"free_adsorbate": {"highest_filled": -6.6}}}, "runs_below": "They are those on the slab with its adsorbate, and any that ran out of memory. The references' had like inputs, and are left out with their warnings. The first steps were stopped after six on purpose, which the DFT code can call a failure.", "run_times": ["relaxations with a learned potential, and not DFT (70 atoms): 16 s on one shared H100.", "search for poses with the learned potential PET-MAD-S 1.6.0 and D3 (70 atoms): 727 s on 16 vCPUs (Intel Xeon).", "r²SCAN+rVV10 first steps from several poses in the DFT code, 3 runs (70 atoms): 1,781 to 3,215 s each on 8 vCPUs (Intel Xeon).", "r²SCAN+rVV10 relaxation, 4 runs (70 atoms): 199 to 1,008 s each on 8 vCPUs (Intel Xeon).", "r²SCAN+rVV10 forces at displaced structures, for vibrations, in the DFT code (70 atoms): 6,437 s on 8 vCPUs (Intel Xeon).", "r²SCAN+rVV10 single point, 3 runs (70 atoms): 653 to 1,026 s each on 8 vCPUs (Intel Xeon).", "rev-vdW-DF2 relaxation (70 atoms): 874 s on 8 vCPUs (Intel Xeon).", "rev-vdW-DF2 single point (70 atoms): 176 s on 8 vCPUs (Intel Xeon).", "vdW-DF2 relaxation (70 atoms): 1,489 s on 8 vCPUs (Intel Xeon).", "vdW-DF2 single point (70 atoms): 205 s on 8 vCPUs (Intel Xeon).", "RPBE relaxation (70 atoms): 1,696 s on 8 vCPUs (Intel Xeon).", "RPBE single point (70 atoms): 166 s on 8 vCPUs (Intel Xeon)."]}